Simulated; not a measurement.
{"formula": "TaNiB2", "space_group": "Pnma", "property": "dilute substitutional solute", "of": {"solute": "Te"}, "method": {"name": "r²SCAN supercell, relaxed in a fixed cell and corrected for its strain", "program": "dft", "known_error": "In pure non-magnetic metals, plain r²SCAN missed 22 measured heats of solution by 0.13 eV on average and up to 0.5, 32 changes of volume by 0.6 Å³ and up to 3.8, with transition metals' the worst, and 18 bindings with a vacancy by 0.07 eV and up to 0.2, and all three heats at saturation were 0.3 to 0.7 eV too high; no compound was checked."}, "notes": ["One atom of Te took the place of one of Ta or B or Ni in a supercell of 96 atoms that repeats every 10.1 Å, and the atoms were relaxed in the fixed cell. Each of four unlike sites was calculated.", "An element's sites are numbered in the order in which the structure lists them.", "The values leave out spin–orbit coupling."], "values": {"replaces": "Ta", "heat_of_solution_from_its_element_eV": 5.67, "chemical_potential_of_the_replaced_atom_for_that_heat_from_its_element_eV": -1.97, "heat_of_solution_at_saturation_eV": 5.83, "change_of_volume_Å3_per_solute_atom": 7.2}, "structure": {"cell": {"a": 5.992, "b": 3.108, "c": 8.132}, "sites": [["Ta", "4c", 0.133, 0.25, 0.1327], ["Ni", "4c", 0.0005, 0.25, 0.6159], ["B", "4c", 0.1715, 0.25, 0.8318], ["B", "4c", 0.241, 0.25, 0.4243]], "relaxed_in": "r²SCAN", "starting_structure": "a measured one from the Crystallography Open Database"}, "ground_state": {"method": "r²SCAN", "program": "dft", "energy_above_hull_meV_per_atom": 0, "magnetic_order": "none"}, "notes_on_the_results": {"notes": ["Its heat of solution on Ta is 5.67 eV, counted from trigonal Te (space group P3_121). That is for the growth of the host that favours the solute most, with a chemical potential, counted from the element at 0 K, of −1.97 eV for Ta, in equilibrium with solid Ta₅B₁₂ from our own calculations and solid Ni₄B₃ from the Materials Project. The heat would be 6.88 eV on B2, 7.36 eV on Ni and 7.46 eV on B1, in the growth that favours each. So those differences needn't be site preferences. The Te prefers the site of Ta to that of B2 by 1.72 eV where the host is grown poorest in Ta, the site of Ta to that of B2 by 0.33 eV where it is poorest in B, and the site of Ta to that of B2 by 0.79 eV where it is poorest in Ni. At saturation the heat on Ta is 5.83 eV, with chemical potentials, counted from the elements at 0 K, of −0.16 eV for Te and −1.97 eV for Ta, in equilibrium with solid Ta₅B₁₂ from our own calculations, solid Ni₄B₃ from the Materials Project and solid NiTe₂ from the Materials Project. That heat depends on how stable solid Ta₅B₁₂ really is, for which only a predicted structure was used. The higher the heat at saturation, the less dissolves.", "With the Te on Ta, relaxing moves the nearest atoms: 9 B by 0.09 Å outwards on average; 4 Ni by 0.02 Å inwards. The Te ends 0.19 Å off the site, and as nearest neighbours has 9 B at 2.46 to 2.65 Å and 4 Ni at 2.56 to 2.64 Å. By the cell's stress and the host's bulk modulus, each atom of Te would swell the crystal by 7.2 Å³, or 76% of a mean atom's volume. For the fixed cell's strain, 0.04 eV has been taken off its energy there. For a large misfit, larger cells changed the heats by up to 0.2 eV in our three tests, and may change them by more. This state has no moments, and no run started with one on the solute.", "On B2 the Te would change the volume by +19.8 Å³, and has 2 B at 2.19 Å, 3 Ni at 2.26 to 2.32 Å and 1 Ta at 2.62 Å. On Ni it would change the volume by +11.9 Å³, and has 5 B at 2.28 to 2.35 Å, 2 Ni at 2.40 Å and 2 Ta at 2.73 Å. On B1 it would change the volume by +19.7 Å³, and has 2 B at 2.16 Å and 2 Ni at 2.22 to 2.30 Å.", "No site between the atoms was calculated. Each cell was relaxed again after the Te had been pushed 0.3 Å off its place, so that no symmetry could hold it. That gained no more than 0.02 eV. A lower form may still have been missed. Zero-point motion and the entropy of vibrations are left out."]}, "run_times": {"this_property": ["Choice of a supercell: 3 s on 16 vCPUs (AMD EPYC).", "r²SCAN single point, 11 runs: from 15 s (16 atoms, 1,152 k-points) to 5.5 min (96 atoms, 192 k-points) on 16 vCPUs (AMD EPYC), summing to 26 min.", "r²SCAN relaxation in a fixed cell, 12 runs (96 atoms, 3×3×3 k-mesh): from 73 s (5 steps) to 2.3 min (6 steps) on 16 vCPUs (AMD EPYC), summing to 21 min.", "Together these used 13 vCPU-hours.", "Its runs, timed or not, include those on the perfect crystal, but not any shared ones behind its elements' energies and its competing phases."]}}